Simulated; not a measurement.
{"reaction": "[Ge(C₃H₃O₄)(OH)₃(H₂O)] + C₃H₄O₄ ⇌ [Ge(C₃H₂O₄)₂(H₂O)₂] + 2 H₂O", "what": "Exchange of hydroxide, oxide or water for C₃H₄O₄, to give Ge(IV) with 2 × malonate, at a net charge of 0", "ligand": {"name": "malonate", "as_a_neutral_molecule": "C₃H₄O₄", "SMILES_without_its_movable_protons,_and_with_its_donors_numbered": "[O-:1]C(=[O:2])CC([O-:3])=[O:4]"}, "about": "An equilibrium in water at 25 °C and infinite dilution, of the sort that decides what wet etches, cleans and polishes dissolve and keep in solution. A complex here has one central atom, and is given in its lowest form found, with whatever number of bound waters that has. Ions and ligands are crossed to fill series, so many of these species would really precipitate, polymerise or react further, or form too slowly to be seen, and none of that is considered.", "series": ["Exchange of hydroxide, oxide or water for C₃H₄O₄, to give M(IV) with 2 × malonate, at a net charge of 0", "Exchange of hydroxide, oxide or water for L, with a charge of 0, to give Ge(IV) with 2 × L, at a net charge of 0", "Exchange of hydroxide, oxide or water for C₃H₄O₄, to give Ge(IV) with n × malonate, at a net charge of 0", "Exchange of hydroxide, oxide or water for C₃H₄O₄, to give Ge(IV) with 2 × malonate, at a net charge of q"], "method": {"solvent": "There are two models of the water, both inside a continuum. The fuller one gives each solute 12 explicit outer waters, beyond any that are bound to its centre. The other has no outer waters. The continuum has no hydrogen bonds, and hydrates small or highly charged ions too weakly, so without outer waters a reaction that neutralises charge is often too favourable by many powers of ten.", "structures": "The learned potential OrbMol-v2, with a cheap continuum and corrections from DFT, searched the number of bound waters, the donors, the protons' places, the shape and the conformation. The lowest forms were then relaxed in B3LYP-D4 by PySCF, in C-PCM water with SMD's radii, with def2-SVP on H to F, def2-TZVP on heavier atoms (less the main groups' f functions), and diffuse functions on N, chalcogens and halogens. They were ranked by their free energy in ωB97M-V, the main method, less 8 kJ/mol for each bound water, which is our estimate of its gain from outer waters. The lowest was given outer waters, as were any close second and any likely form with one or two more bound waters, which may last only among outer ones. The lowest of those was then taken, by that method and the potential's vibrations, or by DFT's own where those were in doubt. It's used in every method. The model with no outer waters uses the form from which that cluster was begun, which needn't be its own lowest. Except under its clusters, a species is described below as it is with no outer waters.", "outer_waters": "The learned potential searched about 250 arrangements of the outer waters on that form, and B3LYP-D4 relaxed the whole of the likeliest cluster in which the solute keeps its protons and ligands. Its vibrations are from one-sided differences of DFT's forces, less the potential's estimate of their anharmonic error. A solute X has the chemical potential of X(H₂O)₁₂, less that of (H₂O)₁₂ at a twelfth of the liquid's concentration. One minimum so stands for the liquid's many arrangements. Bound waters may come off as it relaxes, which leaves more than 12 outer ones, and those further ones are subtracted at water's own chemical potential. The solute's conformation isn't searched again among the waters, so it may keep an inner hydrogen bond that they would really open. A free ligand, or an ion with only water's ligands, usually has the mean of two or three independent searches. Any CCSD(T) value with outer waters is ωB97M-V's, plus what CCSD(T) changes in the reaction without them, in which each proton is for this counted as H₃O⁺ less H₂O. There is none if a species has another form among the waters.", "free_energies": "All methods share the terms for nuclear motion: a rigid rotor with B3LYP-D4's unscaled harmonic vibrations, from differences of its forces, with Grimme's free-rotor entropy for modes under about 100 cm⁻¹. Small imaginary wavenumbers, which waters' nearly free turns often give, count as real. The terms include the spin's multiplicity and the symmetry number, which for a complex and its clusters is that of its donors on the nearest ideal polyhedron, halved if it's chiral and its ligand isn't. A linear complex has the whole molecule's, if that is larger. Other forms, conformers and orbital degeneracy aren't counted. Solutes are at 1 mol/L, and water is the pure liquid.", "open_forms": "Where one of the free ligand's lowest forms was closed by a hydrogen bond from an acidic OH, its open conformers were searched too, and the lowest was also given outer waters, unless it lay far higher.", "energies": "Final energies are single points by PySCF, in the def2-TZVPD basis with density fitting, in SMD's continuum of water at 25 °C, with SMD18's radii for Br and I and at least 2 Å for each metal. Elements past Kr have def2's scalar-relativistic core potentials, and there is no other relativity, no spin–orbit coupling and no counterpoise correction. The second continuum is C-PCM, with 1.2 times the van der Waals radii (1.32 Å for H, and at least 2.4 Å for metals) and no surface tensions. The values in a vacuum are on the same structures. There most ions with two or more negative charges don't bind their last electrons, which only the basis holds in.", "water": "With outer waters, a water molecule's chemical potential is the step from (H₂O)₁₂ to (H₂O)₁₃, by the means of about 16 searches of each. Without them, it's that of one molecule in the continuum, at 55.34 mol/L.", "properties": "Charges, spins and Wiberg's bond orders are of ωB97M-V's orbitals in SMD, in intrinsic atomic orbitals that are built on the free atoms' Hartree–Fock orbitals. The frontier levels are that calculation's too, where the lowest empty one is often a diffuse state, and the dipole is about the centre of mass.", "tests": "Of 464 species that were searched again with twice the starts, 13 came out over 14 kJ/mol lower with outer waters, which is 2.5 powers of ten in a constant, and 13 as much higher. The largest fall was 25 kJ/mol. Of 925 searches of outer waters on ions that had several, 1 ended over 25 kJ/mol above their middle one, or the lower of two. Such a stray is left out, but wouldn't be noticed in a complex with a ligand, which nearly always has only one. In 189 reactions with no outer waters, ωB97M-V/def2-QZVPPD was 2.9 kJ/mol from the main method on average (4.2% of their free energies' mean size). In 189 reactions with no outer waters, ωB97M-V by Psi4 was 0.9 kJ/mol from the main method on average (1.3% of their free energies' mean size).", "runs": "The runs below include those on rival forms, whose warnings needn't apply to the forms that are used."}, "results": [{"model": "with 12 outer waters", "equation": "[Ge(C₃H₃O₄)(OH)₃(H₂O)] + C₃H₄O₄ ⇌ [Ge(C₃H₂O₄)₂(H₂O)₂] + 2 H₂O", "known_error": "We found too few measured constants of this sort to check it. As a rough guide, this is the check of our binding constants. Against 553 binding constants that were measured, or follow from measured constants, ωB97M-V's values with 12 outer waters were 2.5 powers of ten off on average (50% of their mean size), with a mean error of +1.8.", "scatter": "Independent searches of one solute's outer waters scatter by about 6 kJ/mol, which here is a standard deviation of about 1.5 in the value.", "log₁₀ K of exchange": {"ωB97M-V": 5.4, "PBE0-D3(BJ)": 4.3, "r²SCAN-D4": 3.9}, "agreement": "The 3 methods agree in sign, and span 1.5, or 28% of ωB97M-V's value. They share the structures and the model of the water, whose errors aren't in that spread."}, {"model": "with no outer waters", "equation": "[Ge(C₃H₃O₄)(OH)₃] + C₃H₄O₄ ⇌ [Ge(C₃H₂O₄)₂(H₂O)₂] + H₂O", "known_error": "We found too few measured constants of this sort to check it. As a rough guide, this is the check of our binding constants. Against 553 binding constants that were measured, or follow from measured constants, ωB97M-V's values with no outer waters were 9.3 powers of ten off on average (185% of their mean size), with a mean error of +9.3.", "log₁₀ K of exchange": {"ωB97M-V": -2.7, "PBE0-D3(BJ)": -2.9, "r²SCAN-D4": -1.2, "LC-ωPBE-D3(BJ)": -2.7}, "agreement": "The 4 methods agree in sign, and span 1.7, or 63% of ωB97M-V's value. They share the structures and the model of the water, whose errors aren't in that spread.", "in_another_continuum": {"ωB97M-V in C-PCM": -5.3}}], "free_energy's_parts_kJ_per_mol": {"ωB97M-V energy in a vacuum": 104.6, "ωB97M-V SMD solvation": -123.1, "B3LYP-D4 nuclear motion, with spin and symmetry": 34.1, "total with no outer waters": 15.7, "ωB97M-V change to the model with outer waters": -46.3, "total with 12 outer waters": -30.6}, "species": [{"species": "[Ge(C₃H₃O₄)(OH)₃]", "spin": "singlet", "coordination_number": 4, "shape": "tetrahedral", "bonds_to_the_centre": [{"donor": "carboxyl O of C₃H₃O₄", "B3LYP-D4_lengths_Å": [1.833], "ωB97M-V_bond_orders": [0.6]}, {"donor": "OH", "B3LYP-D4_lengths_Å": [1.757, 1.766, 1.766], "ωB97M-V_bond_orders": [0.82, 0.8, 0.8]}], "ωB97M-V_charges_e": {"Ge": 1.81, "C₃H₃O₄": -0.51, "OH, on average": -0.43}, "the_ligands'_movable_protons_are_on": {"carboxyl O": 1}, "most_positive_proton": {"on": "O", "ωB97M-V_charge_e": 0.434, "B3LYP-D4_bond_length_Å": 0.977}, "ωB97M-V_levels_eV": {"highest filled": -11.036, "lowest empty": 0.509}, "ωB97M-V_dipole_D": 3.06, "ωB97M-V_SMD_solvation_energy_kJ_per_mol": -94.7, "B3LYP-D4_zero_point_energy_kJ_per_mol": 279.3, "symmetry_number": 3, "searched": {"relaxations by the learned potential": 660, "constitutions ranked by DFT": 35, "forms that DFT began to relax": 15}, "other_forms": [{"form": "[Ge(C₃H₂O₄)(OH)₂(H₂O)]", "spin": "singlet", "shape": "trigonal bipyramidal", "donors": {"carboxyl O of C₃H₂O₄": 2, "OH": 2, "H₂O": 1}, "free_energy_above_it_with_no_outer_waters_kJ_per_mol": {"ωB97M-V": 13.1, "PBE0-D3(BJ)": 12.3, "r²SCAN-D4": 8.0, "LC-ωPBE-D3(BJ)": 13.9}}, {"form": "[Ge(C₃H₂O₄)(OH)₂(H₂O)₂]", "spin": "singlet", "shape": "octahedral", "donors": {"carboxyl O of C₃H₂O₄": 2, "H₂O": 2, "OH": 2}, "free_energy_above_it_with_no_outer_waters_kJ_per_mol": {"ωB97M-V": 23.3, "PBE0-D3(BJ)": 27.6, "r²SCAN-D4": 15.7, "LC-ωPBE-D3(BJ)": 29.2}}], "forms_compared_with_outer_waters": {"about": "Each is from its own search, and as DFT left it. Their free energies are by ωB97M-V and the learned potential's vibrations, and are unsure by about 10 kJ/mol. ", "forms": [{"form": "[Ge(C₃H₃O₄)(OH)₃(H₂O)]", "spin": "singlet", "shape": "trigonal bipyramidal", "donors": {"carboxyl O of C₃H₃O₄": 1, "OH": 3, "H₂O": 1}, "the_ligands'_movable_protons_are_on": {"carboxyl O": 1}, "free_energy_kJ_per_mol": 0}, {"form": "[Ge(C₃H₂O₄)(OH)₂(H₂O)]", "spin": "singlet", "shape": "trigonal bipyramidal", "donors": {"carboxyl O of C₃H₂O₄": 2, "OH": 2, "H₂O": 1}, "free_energy_kJ_per_mol": 15}, {"form": "[Ge(C₃H₃O₄)(OH)₃]", "spin": "singlet", "shape": "tetrahedral", "donors": {"carboxyl O of C₃H₃O₄": 1, "OH": 3}, "the_ligands'_movable_protons_are_on": {"carboxyl O": 1}, "free_energy_kJ_per_mol": 26}]}, "its_clusters_with_outer_waters": [{"its_form_in_this_cluster": {"form": "[Ge(C₃H₃O₄)(OH)₃(H₂O)]", "spin": "singlet", "shape": "trigonal bipyramidal", "donors": {"carboxyl O of C₃H₃O₄": 1, "OH": 3, "H₂O": 1}, "the_ligands'_movable_protons_are_on": {"carboxyl O": 1}}, "hydrogen_bonds_given_to_the_outer_waters": 3, "hydrogen_bonds_taken_from_them": 6, "ωB97M-V_charge_on_them_e": 0.07, "B3LYP-D4_bonds_to_the_centre_Å": {"carboxyl O of C₃H₃O₄": [1.961], "OH": [1.788, 1.791, 1.799], "H₂O": [1.951]}, "ωB97M-V_chemical_potential_less_that_with_no_outer_waters_kJ_per_mol": -7.9}]}, {"species": "C₃H₄O₄", "spin": "singlet", "the_ligands'_movable_protons_are_on": {"carboxyl O": 2}, "most_positive_proton": {"on": "O", "ωB97M-V_charge_e": 0.434, "B3LYP-D4_bond_length_Å": 0.977}, "ωB97M-V_most_negative_donor's_charge_e": -0.59, "ωB97M-V_levels_eV": {"highest filled": -10.992, "lowest empty": 0.852}, "ωB97M-V_dipole_D": 4.01, "ωB97M-V_SMD_solvation_energy_kJ_per_mol": -56.5, "B3LYP-D4_zero_point_energy_kJ_per_mol": 200.4, "symmetry_number": 1, "searched": {"relaxations by the learned potential": 352, "constitutions ranked by DFT": 2, "forms that DFT began to relax": 8}, "other_forms": [{"form": "C₃H₄O₄", "spin": "singlet", "the_ligands'_movable_protons_are_on": {"carboxyl O": 2}, "conformation": "closed by a hydrogen bond from an acidic OH to another of its oxygens", "free_energy_above_it_with_no_outer_waters_kJ_per_mol": {"ωB97M-V": -3.6, "PBE0-D3(BJ)": -7.9, "r²SCAN-D4": -8.0, "LC-ωPBE-D3(BJ)": -5.3}}], "forms_compared_with_outer_waters": {"about": "Each is from its own search, and as DFT left it. Their free energies are by ωB97M-V and the learned potential's vibrations, and are unsure by about 10 kJ/mol. ", "forms": [{"form": "C₃H₄O₄", "spin": "singlet", "the_ligands'_movable_protons_are_on": {"carboxyl O": 2}, "free_energy_kJ_per_mol": 0}, {"form": "C₃H₄O₄", "spin": "singlet", "the_ligands'_movable_protons_are_on": {"carboxyl O": 2}, "conformation": "closed by a hydrogen bond from an acidic OH to another of its oxygens", "free_energy_kJ_per_mol": 7}]}, "its_clusters_with_outer_waters": [{"hydrogen_bonds_given_to_the_outer_waters": 2, "hydrogen_bonds_taken_from_them": 4, "ωB97M-V_charge_on_them_e": 0.11, "ωB97M-V_chemical_potential_less_that_with_no_outer_waters_kJ_per_mol": 4.6}, {"hydrogen_bonds_given_to_the_outer_waters": 2, "hydrogen_bonds_taken_from_them": 5, "ωB97M-V_charge_on_them_e": 0.05, "ωB97M-V_chemical_potential_less_that_with_no_outer_waters_kJ_per_mol": -3.6}, {"hydrogen_bonds_given_to_the_outer_waters": 2, "hydrogen_bonds_taken_from_them": 3, "ωB97M-V_charge_on_them_e": 0.13, "ωB97M-V_chemical_potential_less_that_with_no_outer_waters_kJ_per_mol": 4.9}]}, {"species": "[Ge(C₃H₂O₄)₂(H₂O)₂]", "spin": "singlet", "coordination_number": 6, "shape": "octahedral", "opposite_each_other": ["H₂O and carboxyl O of C₃H₂O₄", "H₂O and carboxyl O of C₃H₂O₄", "carboxyl O of C₃H₂O₄ and carboxyl O of C₃H₂O₄"], "bonds_to_the_centre": [{"donor": "carboxyl O of C₃H₂O₄", "B3LYP-D4_lengths_Å": [1.855, 1.856, 1.865, 1.866], "ωB97M-V_bond_orders": [0.58, 0.58, 0.56, 0.56]}, {"donor": "H₂O", "B3LYP-D4_lengths_Å": [2.003, 2.006], "ωB97M-V_bond_orders": [0.41, 0.41]}], "ωB97M-V_charges_e": {"Ge": 1.72, "C₃H₂O₄, on average": -1.14, "H₂O, on average": 0.28}, "most_positive_proton": {"on": "O", "ωB97M-V_charge_e": 0.462, "B3LYP-D4_bond_length_Å": 0.976}, "ωB97M-V_levels_eV": {"highest filled": -10.48, "lowest empty": 0.508}, "ωB97M-V_dipole_D": 15.69, "ωB97M-V_SMD_solvation_energy_kJ_per_mol": -243.4, "B3LYP-D4_zero_point_energy_kJ_per_mol": 424.3, "symmetry_number": 1.0, "searched": {"relaxations by the learned potential": 616, "constitutions ranked by DFT": 55, "forms that DFT began to relax": 13}, "other_forms": [{"form": "[Ge(C₃H₂O₄)(C₃H₃O₄)(OH)(H₂O)₂]", "spin": "singlet", "shape": "octahedral", "donors": {"carboxyl O of C₃H₃O₄": 1, "carboxyl O of C₃H₂O₄": 2, "H₂O": 2, "OH": 1}, "the_ligands'_movable_protons_are_on": {"carboxyl O": 1}, "free_energy_above_it_with_no_outer_waters_kJ_per_mol": {"ωB97M-V": 6.9, "PBE0-D3(BJ)": 5.6, "r²SCAN-D4": 2.4, "LC-ωPBE-D3(BJ)": 11.5}}, {"form": "[Ge(C₃H₃O₄)₂(OH)₂(H₂O)]", "spin": "singlet", "shape": "trigonal bipyramidal", "donors": {"carboxyl O of C₃H₃O₄": 2, "OH": 2, "H₂O": 1}, "the_ligands'_movable_protons_are_on": {"carboxyl O": 2}, "free_energy_above_it_with_no_outer_waters_kJ_per_mol": {"ωB97M-V": 18.5, "PBE0-D3(BJ)": 17.5, "r²SCAN-D4": 19.4, "LC-ωPBE-D3(BJ)": 24.0}}], "B3LYP-D4_harmonic_wavenumbers_cm⁻¹": "40 44 53 79 89 104 108 110 132 183 186 196 240 248 259 281 307 321 335 379 392 395 415 440 450 461 469 503 550 569 572 638 640 741 752 753 767 817 821 948 955 966 967 983 988 1167 1173 1262 1278 1310 1312 1323 1359 1382 1384 1562 1570 1703 1704 1733 1746 3047 3047 3172 3172 3683 3689 3758 3759", "B3LYP-D4_atoms_Å": "Ge 0.000 0.000 0.000; O 1.366 -1.267 -0.078; C 1.511 -2.187 -1.012; O 2.450 -2.967 -0.975; C 0.508 -2.217 -2.150; C -0.948 -1.979 -1.800; O -1.236 -1.030 -0.923; O -1.843 -2.614 -2.332; H 0.799 -1.403 -2.840; H 0.600 -3.164 -2.691; O 0.495 0.958 -1.523; C 1.600 1.664 -1.661; O 1.839 2.246 -2.707; C 2.579 1.694 -0.502; C 1.997 1.808 0.893; O 0.929 1.083 1.187; O 2.510 2.515 1.743; H 3.127 0.735 -0.534; H 3.304 2.500 -0.658; O -0.650 -0.909 1.666; O -1.532 1.272 0.218; H -0.583 -0.389 2.488; H -1.555 -1.271 1.624; H -2.421 0.902 0.062; H -1.564 1.766 1.058", "forms_compared_with_outer_waters": {"about": "Each is from its own search, and as DFT left it. Their free energies are by ωB97M-V and the learned potential's vibrations, and are unsure by about 10 kJ/mol. ", "forms": [{"form": "[Ge(C₃H₂O₄)₂(H₂O)₂]", "spin": "singlet", "shape": "octahedral", "donors": {"carboxyl O of C₃H₂O₄": 4, "H₂O": 2}, "free_energy_kJ_per_mol": 0}, {"form": "[Ge(C₃H₂O₄)(C₃H₃O₄)(OH)(H₂O)₂]", "spin": "singlet", "shape": "octahedral", "donors": {"carboxyl O of C₃H₃O₄": 1, "carboxyl O of C₃H₂O₄": 2, "H₂O": 2, "OH": 1}, "the_ligands'_movable_protons_are_on": {"carboxyl O": 1}, "free_energy_kJ_per_mol": 25}]}, "its_clusters_with_outer_waters": [{"hydrogen_bonds_given_to_the_outer_waters": 4, "hydrogen_bonds_taken_from_them": 6, "ωB97M-V_charge_on_them_e": 0.19, "B3LYP-D4_bonds_to_the_centre_Å": {"carboxyl O of C₃H₂O₄": [1.866, 1.867, 1.902, 1.912], "H₂O": [1.913, 1.914]}, "ωB97M-V_chemical_potential_less_that_with_no_outer_waters_kJ_per_mol": -61.3}], "the_first_cluster's_B3LYP-D4_atoms_Å": "Ge 0.000 0.000 0.000; O 1.209 -1.468 -0.030; C 1.346 -2.372 -0.971; O 2.194 -3.249 -0.883; C 0.448 -2.283 -2.194; C -0.977 -1.841 -1.958; O -1.197 -0.823 -1.173; O -1.925 -2.396 -2.517; H 0.902 -1.524 -2.856; H 0.458 -3.241 -2.722; O 0.908 0.841 -1.458; C 2.136 1.296 -1.450; O 2.634 1.814 -2.444; C 2.964 1.141 -0.186; C 2.244 1.380 1.121; O 1.049 0.875 1.271; O 2.768 2.008 2.039; H 3.311 0.092 -0.166; H 3.845 1.788 -0.247; O -0.902 -0.859 1.454; O -1.209 1.482 0.057; H -0.574 -0.676 2.397; H -1.928 -0.903 1.432; H -2.124 1.375 -0.377; H -1.329 1.911 0.981; O -4.177 -1.298 -1.206; H -3.484 -1.739 -1.745; H -5.053 -1.619 -1.528; O 0.057 -0.475 3.832; H -0.472 -0.773 4.587; H 0.272 0.479 3.992; O -1.513 2.603 2.349; H -2.252 2.201 2.831; H -0.725 2.482 2.935; O 1.482 2.235 -5.001; H 0.666 1.713 -4.827; H 1.950 2.152 -4.145; O 0.711 2.169 3.915; H 1.518 2.191 3.347; H 0.914 2.688 4.709; O -2.913 2.134 -3.648; H -3.179 1.904 -2.727; H -2.724 3.084 -3.626; O -6.620 -2.169 -2.104; H -7.212 -2.467 -1.395; H -7.114 -1.465 -2.553; O -3.452 -1.078 1.413; H -3.882 -0.261 1.711; H -3.757 -1.205 0.478; O 2.260 -1.885 2.638; H 1.988 -1.788 1.706; H 1.552 -1.426 3.132; O -3.527 1.305 -1.090; H -4.223 1.789 -0.620; H -3.840 0.361 -1.158; O -1.615 -4.512 -4.329; H -2.314 -5.140 -4.093; H -1.713 -3.780 -3.681; O -0.590 0.678 -3.998; H -1.413 1.206 -3.866; H -0.132 0.712 -3.138"}], "run_times": ["a search by a learned potential (OrbMol-v2, with a cheap continuum), with single points by B3LYP-D4 in C-PCM water in PySCF, 2 runs (20 to 31 atoms): 297 to 1,064 s each on 16 vCPUs (AMD EPYC).", "relaxation of the likeliest forms by B3LYP-D4 in C-PCM water, in PySCF, 3 runs (20 to 23 atoms): 150 to 435 s each on 8 vCPUs (AMD EPYC).", "a search by a learned potential (OrbMol-v2, with a cheap continuum), with single points and forces by B3LYP-D4 in C-PCM water in PySCF, 3 runs (20 to 31 atoms): 276 to 1,246 s each on 16 vCPUs (AMD EPYC).", "a search by a learned potential (OrbMol-v2, with a cheap continuum), with single points by B3LYP-D4 in C-PCM water in PySCF, 2 runs (3 to 11 atoms): 18 to 197 s each on 8 vCPUs (AMD EPYC).", "relaxation of the likeliest forms by B3LYP-D4 in C-PCM water, in PySCF, 3 runs (3 to 11 atoms): 17 to 144 s each on 4 vCPUs (AMD EPYC).", "vibrations by B3LYP-D4 in C-PCM water, in PySCF, 3 runs (3 to 11 atoms): 5 to 209 s each on 4 vCPUs (AMD EPYC).", "def2-TZVPD single points in PySCF, in four functionals in SMD water, and in ωB97M-V also in C-PCM and a vacuum, 15 runs (3 to 23 atoms): 11 to 985 s each on 4 vCPUs (AMD EPYC, Intel Xeon).", "vibrations by B3LYP-D4 in C-PCM water, in PySCF, 6 runs (17 to 28 atoms): 221 to 2,177 s each on 16 vCPUs (AMD EPYC, Intel Xeon).", "a search for forms with more bound waters by a learned potential (OrbMol-v2, with a cheap continuum), with single points by B3LYP-D4 in C-PCM water in PySCF (23 atoms): 86 s on 8 vCPUs (Intel Xeon).", "a search of outer waters by a learned potential (OrbMol-v2, with a cheap continuum), 11 runs (47 to 64 atoms): 768 to 1,800 s each on 32 vCPUs (AMD EPYC).", "relaxation with outer waters by B3LYP-D4 in C-PCM water, in PySCF, 9 runs (47 to 56 atoms): 398 to 1,301 s each on 16 vCPUs (AMD EPYC, Intel Xeon).", "def2-TZVPD single points in PySCF, in three functionals in SMD water, 4 runs (53 to 61 atoms): 747 to 1,521 s each on 32 vCPUs (AMD EPYC, Intel Xeon).", "vibrations with outer waters by B3LYP-D4 in C-PCM water, in PySCF, 10 runs (47 to 61 atoms): 1,729 to 4,052 s each on 32 vCPUs (AMD EPYC, Intel Xeon).", "a search by a learned potential (OrbMol-v2, with a cheap continuum), with single points and forces by B3LYP-D4 in C-PCM water in PySCF (11 atoms): 156 s on 8 vCPUs (AMD EPYC).", "def2-TZVPD single points in PySCF, in three functionals in SMD water, 6 runs (47 atoms): 655 to 1,094 s each on 16 vCPUs (AMD EPYC, Intel Xeon).", "relaxation of the likeliest forms by B3LYP-D4 in C-PCM water, in PySCF, 2 runs (28 to 31 atoms): 682 to 949 s each on 16 vCPUs (AMD EPYC).", "def2-TZVPD single points in PySCF, in four functionals in SMD water, and in ωB97M-V also in C-PCM and a vacuum, 8 runs (25 to 28 atoms): 933 to 1,722 s each on 8 vCPUs (AMD EPYC, Intel Xeon).", "relaxation with outer waters by B3LYP-D4 in C-PCM water, in PySCF, 2 runs (61 to 64 atoms): 1,383 to 1,392 s each on 32 vCPUs (AMD EPYC).", "def2-TZVPD single points in PySCF, in three functionals in SMD water (64 atoms): 1,101 s on 60 vCPUs (Intel Xeon)."]}